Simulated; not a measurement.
{"formula": "NbO2", "space_group": "I4_1/amd", "property": "electric field gradients and quadrupole couplings", "method": {"name": "r²SCAN", "program": "dft", "known_error": "In our tests on 74 crystals, 83 quadrupole couplings of various elements lay typically 10% from the measured ones, and within 25% four times in five, though small ones can be far off."}, "notes": ["The gradients are for atoms at rest. Vzz is the tensor's principal value of largest size. A coupling is the size of eQVzz/h, for the isotope's tabulated quadrupole moment Q (Stone, IAEA, INDC(NDS)-0833, 2021)."], "caution": "Some of these results are doubtful; see the notes after them.", "structure": {"origin_choice": 2, "cell": {"a": 4.015, "c": 8.799}, "sites": [["Nb", "4a", 0, 0.75, 0.125], ["O", "8e", 0, 0.25, 0.1191]], "relaxed_in": "r²SCAN", "starting_structure": "a calculated one from the Alexandria database"}, "values": {"sites": {"Nb": {"Vzz_1e21_V_per_m2": 7.47, "asymmetry": 0.0, "Vzz_axis": "along c (towards a neighbouring O)", "isotope": "93Nb", "quadrupole_coupling_size_MHz": 57.8, "highest_NQR_line_MHz": 9.63}, "O": {"Vzz_1e21_V_per_m2": 3.46, "asymmetry": 0.99, "isotope": "17O", "quadrupole_coupling_size_MHz": 2.14, "highest_NQR_line_MHz": 0.567}}}, "ground_state": {"method": "r²SCAN", "program": "dft", "energy_above_hull_meV_per_atom": 72, "magnetic_order": "none"}, "notes_on_the_results": {"notes": ["By Löwdin's projections, Nb's d orbitals hold 3.33 electrons, and dxy + dx²−y² − (dxz + dyz)/2 − dz² is −0.17, with z along the axis of Vzz. These counts move charge from anions to cations, so they compare only between sites with like neighbours, and to about 0.03 electron. A positive imbalance makes Vzz more positive, but uneven p orbitals, which aren't counted, often outweigh it.", "At O, a coarser mesh of k-points may change the gradient by up to a quarter, or by 0.04 × 10²¹ V/m² where it is small.", "Where the asymmetry is near 1, Vzz's sign and axis say little.", "The remaining notes are on the crystal's structure and ground state.", "The crystal lies 72 meV per atom above another structure of this formula, one from the Materials Project in space group I4_1/a."]}, "run_times": {"this_property": ["r²SCAN single point with electric field gradients (6 atoms, 5,400 k-points): 7 s on 16 vCPUs (AMD EPYC).", "r²SCAN single point with electric field gradients (6 atoms, 3,200 k-points): 12 s on 4 vCPUs (AMD EPYC).", "r²SCAN single point (6 atoms, 1,152 k-points): 6 s on 4 vCPUs (AMD EPYC).", "Together these used 3.1 vCPU-minutes."]}}